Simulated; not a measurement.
{"formula": "Ag2InAlO4", "space_group": "P-3m1", "property": "point defect", "of": {"defect": "O vacancy", "site": ["O", "2d", "1/3", "2/3", 0.094]}, "method": {"name": "HSE06 supercell at one k-point, with the atoms held where r²SCAN left them after a search in PBEsol, and corrected for its size", "program": "VASP 6.6.1, with our DFT code for the band gap and the permittivities, and pydefect 0.10.1 for the correction", "known_error": "Seven anion vacancies' levels were 0.5 eV from measured ones on average."}, "notes": ["The remaining notes are on the crystal's structure and ground state.", "r²SCAN puts Cu's and Ag's filled d levels too high, so such a compound's gap is typically 0.8 to 1.5 eV too narrow, and can close."], "caution": "Some of these results are doubtful; see the notes after them.", "values": {"host_band_gap_eV": 2.04, "stable_charges": [2, 1, 0], "further_charges_may_be_stable": true, "transition_levels": [{"charges": "+2/+1", "above_valence_band_eV": 0.31, "below_conduction_band_eV": 1.73}, {"charges": "+1/0", "above_valence_band_eV": 0.77, "below_conduction_band_eV": 1.28}]}, "structure": {"cell": {"a": 3.071, "c": 12.557}, "sites": [["Ag", "2d", "1/3", "2/3", 0.2604], ["In", "1a", 0, 0, 0], ["Al", "1b", 0, 0, 0.5], ["O", "2d", "1/3", "2/3", 0.094], ["O", "2d", "1/3", "2/3", 0.4279]], "relaxed_in": "r²SCAN", "starting_structure": "a calculated one from the Open Quantum Materials Database"}, "ground_state": {"method": "r²SCAN", "program": "our DFT code", "energy_above_hull_meV_per_atom": 96, "magnetic_order": "none"}, "notes_on_the_results": {"notes": ["Charges from +2 to 0 were calculated, in a supercell of 96 atoms whose images lie 10.6 Å apart. There, at one mean-value k-point, away from Γ, VASP relaxed six defect structures with PBEsol, and then, with r²SCAN, the best at each charge that the defect held. A relaxation stops, often at its first step in the second functional, once it is predicted to gain under 4 meV more in the first or 8 meV in the second, and that gain is counted. One that runs out of steps may have up to 50 meV left. The size correction (after Kumagai and Oba) uses a static permittivity of 7.8 to 10.8 by axis. Of two sites it is on the one that is lowest at a charge of +2, by 0.01 eV in PBEsol. Its other charges were started only there, and on another site its levels may differ.", "VASP then ran HSE06 on three of the defect's structures and on the perfect cell, with the atoms held. Those are the states that were stable in r²SCAN or might become so, and the hybrid hasn't tested any other charge. The valence-band top is the perfect cell's highest level, moved by r²SCAN's step from its k-point to the true top, and the gap of 2.0 eV is HSE06's by our DFT code.", "As the Fermi level rises through the gap, the defect's charge seems to go from +2 to +1, then 0. (+2/+1) lies 0.31 eV above the valence-band top and 1.73 eV below the conduction-band bottom. (+1/0) lies 0.77 eV above the valence-band top and 1.28 eV below the conduction-band bottom. No negative state was found to be stable in the gap.", "Counting from the valence-band top, the study from r²SCAN's energies, in the same gap, has (+2/+1) at 0.38 eV; (+1/0) at 0.81 eV. Not all of that study's levels are settled.", "At a charge of +2, its nearest Ag (at first 2.09 Å away) moves about 0.05 Å inwards, and its 3 nearest In (at first 2.13 Å away) move about 0.15 Å outwards. At a charge of +1, with one unpaired electron, its nearest Ag (at first 2.09 Å away) moves about 0.2 Å inwards, and its 3 nearest In (at first 2.13 Å away) move about 0.05 Å outwards. At a charge of 0, its nearest Ag (at first 2.09 Å away) moves about 0.3 Å inwards, and its 3 nearest In (at first 2.13 Å away) move about 0.1 Å inwards.", "No run was made at a negative charge, since the search stops where PBEsol shows no level of the defect's own for more electrons, so such a state isn't ruled out.", "The study in r²SCAN has these doubts, which the hybrid hasn't tested. A separate search, for the crystal's doping limits, found this defect lower, with a formation energy at the valence-band top of 1.12 eV at a charge of +2, though perhaps on another site. So a stable charge or a level may be missing or wrong here."]}, "run_times": {"this_property": ["Our DFT code, r²SCAN single point (8 atoms, 144 k-points): 8 s on 4 vCPUs (Intel Xeon).", "Our DFT code, HSE06 single point with band energies (8 atoms, 225 k-points, bands at 2 k-points): 27 s on 16 vCPUs (AMD EPYC).", "Our DFT code, r²SCAN single point with band energies (8 atoms, 225 k-points, bands at 4 k-points): 9 s on 4 vCPUs (Intel Xeon).", "Our DFT code, r²SCAN DFPT Γ-point phonons, permittivity and Born charges with their ground state (8 atoms, 225 k-points, further k-points of its own for the field's response): 31 s on 16 vCPUs (AMD EPYC).", "pydefect, finite-size charge corrections, 8 runs: 2 to 3 s each on 4 vCPUs, summing to 19 s.", "Its runs, timed or not, include those on the perfect crystal, and the semilocal search for the defect's structures."]}}